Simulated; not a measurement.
{"formula": "Cs2Pb3", "space_group": "C2/c", "property": "electric field gradients and quadrupole couplings", "method": {"name": "r²SCAN", "program": "dft", "known_error": "In our tests on 74 crystals, 83 quadrupole couplings of various elements lay typically 10% from the measured ones, and within 25% four times in five, though small ones can be far off."}, "notes": ["The gradients are for atoms at rest. Vzz is the tensor's principal value of largest size. A coupling is the size of eQVzz/h, for the isotope's tabulated quadrupole moment Q (Stone, IAEA, INDC(NDS)-0833, 2021). A site's number counts its element's sites in the structure's order.", "Spin–orbit coupling is left out, which can move the gradients at and beside Pb. In our tests it moved some heavy elements' by next to nothing, and Bi's in Bi₂Se₃ by over half.", "We haven't compared a gradient at Pb1 and Pb2 with measurement, so the known error doesn't cover it.", "The remaining notes are on the crystal's structure and ground state.", "Without spin–orbit coupling, the gap in r²SCAN of a compound of Pb, Bi or Po can be far wider than the real one, as it is in PbTe and Bi₂Te₃."], "values": {"sites": {"Cs": {"Vzz_1e21_V_per_m2": -5.24, "asymmetry": 0.33, "Vzz_axis": "at 53° to its shortest bond (to Pb)", "isotope": "133Cs", "quadrupole_coupling_size_MHz": 0.434, "highest_NQR_line_MHz": 0.092}, "Pb1": {"Vzz_1e21_V_per_m2": 27.1, "asymmetry": 0.63}, "Pb2": {"Vzz_1e21_V_per_m2": 34.4, "asymmetry": 0.63}}}, "structure": {"cell": {"a": 14.138, "b": 8.193, "c": 8.411, "beta": 108.42}, "sites": [["Cs", "8f", 0.1714, 0.0897, 0.1633], ["Pb", "4e", 0, 0.7221, 0.25], ["Pb", "8f", 0.0813, 0.4053, 0.4363]], "relaxed_in": "r²SCAN", "starting_structure": "a calculated one from the Alexandria database"}, "ground_state": {"method": "r²SCAN", "program": "dft", "energy_above_hull_meV_per_atom": 40, "magnetic_order": "none"}, "run_times": {"this_property": ["r²SCAN single point with electric field gradients (10 atoms, 96 k-points): 31 s on 4 vCPUs (Intel Xeon)."]}}